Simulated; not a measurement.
{"formula": "Sr5Si4", "space_group": "C2/m", "property": "optical response and colour of a metal", "method": {"name": "r²SCAN", "program": "dft", "known_error": "In our tests on 21 metals, its reflectance near 633 nm missed the measured one by 4 percentage points in the median, but by 19 to 28 in copper, TiN and AuAl₂, and in an earlier test by 38 in VN."}, "notes": ["The spectrum is that of independent particles, without local fields or spin–orbit coupling. The free electrons' damping isn't calculated, but taken as 0.1 eV. The transitions between bands are smeared by 0.1 eV, and their lifetimes, which would smooth peaks and dips, are left out.", "A reflectance is a flat surface's at normal incidence, and the colour is that of its mirror reflection in daylight. They and ε are means over polarisations. The film is free-standing and has that mean ε, and the sunlight is AM1.5G. The sphere is far smaller than the wavelength, and a value for a range is a mean over photon energy.", "The lowest plasmon is taken as the first energy at which ε₁ rises through zero with an ε₂ under 2, or under 5 if that zero is sharp. The strongest peak of energy loss can lie far higher. Over 8 eV ε₁ often grazes zero, so the plasmon can be many eV wide, and another zero could have counted. Its energy hasn't been tested against measurement."], "values": {"unscreened_plasma_energy_of_free_electrons_eV": 1.55, "least_unscreened_plasma_energy_over_polarisations_eV": 1.17, "polarisation_of_plasmon_and_onset": "in the direction in which the crystal conducts best", "lowest_plasmon_eV": 11.89, "interband_onset_eV": null, "reflectance_percent": {"450 nm": 43, "550 nm": 43, "633 nm": 39, "650 nm": 38}, "permittivity_at_633_nm": {"ε1": 11, "ε2": 11}, "interband_ε2": {"0.5 eV": 13, "0.75 eV": 8.7, "1 eV": 6.2, "1.25 eV": 8.5, "1.5 eV": 9.8, "2 eV": 12, "3 eV": 13, "5 eV": 5.5}, "colour_CIELAB": {"L*": 71, "a*": -3, "b*": -1, "C*": 3}, "sunlight_absorbed_by_an_opaque_piece_percent": 61, "daylight_through_a_10_nm_film_percent": 30, "width_of_hyperbolic_range_eV": 0.0, "absorption_of_a_small_sphere_in_water_um2_per_um3": {"400 to 700 nm": 13, "700 to 1350 nm": 4.4}, "mean_interband_ε2_from_800_to_2500_nm": 8.8}, "structure": {"cell": {"a": 11.3, "b": 4.848, "c": 10.438, "beta": 111.82}, "sites": [["Sr", "2a", 0, 0, 0], ["Sr", "4i", 0.1045, 0, 0.399], ["Sr", "4i", 0.2411, 0, 0.8213], ["Si", "4i", 0.4017, 0, 0.3921], ["Si", "4i", 0.4531, 0, 0.1816]], "relaxed_in": "r²SCAN", "starting_structure": "a calculated one from the Alexandria database"}, "ground_state": {"method": "r²SCAN", "program": "dft", "energy_above_hull_meV_per_atom": 33, "magnetic_order": "none"}, "notes_on_the_results": {"notes": ["The free electrons' plasma energy is 1.55 eV (1.8 along b, 1.6 at 32° from a and 1.2 at 10° from c). The plasmon is given for light polarised in the direction in which the crystal conducts best. That polarisation's ε₁ first rises through zero at 0.87 eV, but with an ε₂ of 7.7 that is too damped to count as a plasmon. The lowest zero that is sharp, or has little loss, is the plasmon at 11.89 eV.", "Up to 8 eV, the mean ε₂ of the transitions between bands has a local peak of 15 at 2.2 eV. For light polarised in the direction in which the crystal conducts best, the ε₂ of the transitions between bands is already over 1 at 0.3 eV, the lowest energy that is looked at, so no onset is given. A clear window, in which it stays under 1 just above the plasmon, is looked for only where the plasmon lies under 5 eV.", "At 633 nm, by axis, ε is 9.1 + 6.1i along b, 10 + 17i at 36° from c and 13 + 11i at 15° from a. Depending on the polarisation, the reflectance runs from 31 to 46%, a contrast of 15 points.", "The absorption of a small sphere of it in water has no strong, clear peak between 0.5 and 5 eV, but rises to 86 μm² per μm³ by 5 eV. The sphere's plasmon needs ε₁ near −3.5 and a small ε₂.", "From 2.34 eV to 4.58 eV, ε₁ is negative for one polarisation and positive for another, and that is the widest of several such stretches. But to count as hyperbolic it has to be larger in size than ε₂ in both, and no such range is 0.05 eV wide. Within that stretch it comes nearest at 3.68 eV, where ε is −3.2 + 9.6i at 11° from a and 2.3 + 9.1i along b."]}, "run_times": {"this_property": ["r²SCAN single point with independent-particle optics (9 atoms, 240 k-points, 131 bands, k·p interpolation between the k-points): 2.0 min on 4 vCPUs (AMD EPYC)."]}}